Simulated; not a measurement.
{"formula": "Ti2CoIr", "space_group": "P4/mmm", "property": "magnetic moments under pressure", "method": {"name": "r²SCAN, from cells of slightly less and more volume with the shape and atoms relaxed, at 0 K", "program": "dft", "known_error": "In our tests of r²SCAN on three strongly magnetic metals, the net moment's fall with pressure was within 12% of the measured one in two of them, but three times too small in YFe₂, and in 29 crystals whose d ln m/d ln V was 1 or more, another meta-GGA found no magnetic order in half, and typically differed by a factor of two in the rest."}, "notes": ["The values leave out spin–orbit coupling.", "The remaining notes are on the crystal's structure and ground state.", "r²SCAN puts the magnetic metals Cr, Fe and Co too low in energy beside many of their compounds, so one that has been made can seem unstable, most of all where that element is among its competing phases.", "r²SCAN can give a metal moments that are too large, or that the real one lacks, and can choose the wrong order."], "structure": {"cell": {"a": 3.002, "c": 6.272}, "sites": [["Ti", "2g", 0, 0, 0.2373], ["Co", "1c", 0.5, 0.5, 0], ["Ir", "1d", 0.5, 0.5, 0.5]], "relaxed_in": "r²SCAN", "starting_structure": "a calculated one from the Open Quantum Materials Database"}, "values": {"log_moment_slope_with_log_volume": 1.36, "hydrostatic_bulk_modulus_GPa": 203}, "ground_state": {"method": "r²SCAN", "program": "dft", "energy_above_hull_meV_per_atom": 27, "magnetic_order": "antiferromagnetic"}, "notes_on_the_results": {"notes": ["With 2% less and more volume (steps of 0.02 in ln V), and the shape and atoms relaxed, in the same magnetic order, the pressure changes by +4.24 and −3.89 GPa, which is a bulk modulus of 203 GPa. Each 1% of volume changes a by 0.33% and c by 0.33%.", "The integral of the spin density's size, which is 0.51 μB per atom, changes by −2.65% when squeezed and by +2.78% when stretched, so d ln m/d ln V is 1.36.", "The remaining notes are on the crystal's structure and ground state.", "The crystal lies 27 meV per atom above another structure of this formula, one from the Materials Project in space group Fm-3m."]}, "run_times": {"this_property": ["r²SCAN relaxation in a fixed cell, 7 runs (8 atoms, 768 k-points, spin-polarised): from 15 s (1 step) to 31 s (2 steps) on 16 vCPUs (Intel Xeon), summing to 2.7 min."]}}